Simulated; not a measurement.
{"formula": "Ba3Fe2PdO9", "space_group": "P-3m1", "property": "plasma frequency and Fermi velocity", "method": {"name": "r²SCAN+U (U = 2.5 eV on Fe)", "program": "The DFT code and BoltzTraP2 26.3.1", "known_error": "In our tests on 28 metals, its plasma frequencies missed the measured ones by 13% in the median and were mostly too high, most of all in the magnets Fe and FeSn, at 1.7 and 2.6 times the measured."}, "notes": ["BoltzTraP2 interpolated the bands from 1103 irreducible k-points. The sums over the Fermi surface are at 300 K, without spin–orbit coupling. The plasma frequency is Drude's, unscreened. All electrons are taken to have one mean free path λ, which isn't calculated. Correlations that make electrons heavier are left out.", "These figures depend on the U, and this method can leave a real Mott insulator metallic.", "These are the figures of the magnetic order that is given, and can change much with that order.", "The remaining notes are on the crystal's structure and ground state.", "r²SCAN+U can choose the wrong magnetic order, or give one to a crystal that really has none."], "caution": "The crystal's structure or ground state is in some doubt; see the notes after the results.", "structure": {"cell": {"a": 5.641, "c": 6.934}, "sites": [["Ba", "1a", 0, 0, 0], ["Ba", "2d", "1/3", "2/3", 0.3359], ["Fe", "2d", "1/3", "2/3", 0.8381], ["Pd", "1b", 0, 0, 0.5], ["O", "3e", 0.5, 0, 0], ["O", "6i", 0.1686, 0.8314, 0.6693]], "relaxed_in": "r²SCAN+U (U = 2.5 eV on Fe)", "starting_structure": "a calculated one from the Alexandria database"}, "values": {"plasma_frequency_eV": 1.02, "rms_fermi_velocity_1e5_m_per_s": 0.87, "resistivity_times_mean_free_path_1e-16_ohm_m2": 45.5, "lowest_plasma_frequency_eV": 0.61, "highest_plasma_frequency_eV": 1.18, "resistivity_times_mean_free_path_along_best_axis_1e-16_ohm_m2": 35.9, "resistivity_times_mean_free_path_along_worst_axis_1e-16_ohm_m2": 98.5}, "ground_state": {"method": "r²SCAN+U", "program": "dft", "energy_above_hull_meV_per_atom": 74, "magnetic_order": "antiferromagnetic", "kind_of_order_is_decided_in_this_method": false}, "notes_on_the_results": {"notes": ["The plasma frequency is 1.18 eV in the ab plane and 0.61 along c, with a root mean square of 1.02. On their own k-mesh, these sums have 0.68 states per eV and atom at the Fermi level.", "The resistivity times λ is 35.9 × 10⁻¹⁶ Ω m² in the ab plane and 98.5 along c, with a harmonic mean of 45.5.", "The remaining notes are on the crystal's structure and ground state.", "The magnetic order is undecided, since the lowest states are too close to rank with confidence.", "The ground state's Fermi level lies about 0.8 eV below a gap of about 0.6 eV, with 4 holes between them for every 30 atoms.", "The crystal comes out as a metal with its U, which suits insulators: a U favours moments, and an order of charges or orbitals that would open a gap can be missed."]}, "run_times": {"this_property": ["r²SCAN+U single point with band energies, 12 runs (30 atoms, 243 k-points, spin-polarised): from 74 s (bands at 31 k-points) to 5.1 min (bands at 320 k-points) on 16 vCPUs (AMD EPYC), summing to 45 min.", "BoltzTraP2, band interpolation and Boltzmann transport, 5 runs (30 atoms): from 4 s (28 bands, 31 irreducible k-points) to 13 s (32 bands, 1,103 irreducible k-points) on 4 vCPUs, summing to 36 s.", "Together these used 12 vCPU-hours."]}}